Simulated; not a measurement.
{"formula": "TlAuUSe3", "space_group": "Cmcm", "property": "magnetic ground state among collinear orders", "method": {"name": "r²SCAN+rVV10", "program": "dft", "known_error": "On compounds of Ce, Yb and the actinides in our tests, it told rightly whether a magnet has a net moment or is an antiferromagnet in 29 of 41, and gave moments to 30 of 43 that have no magnetic order. Its competing phases and elements may have used any of our builds. Put on one zero, their energies agreed within 0.13 meV per atom in nine of ten, but about one magnetic run in fifty ended in another state."}, "notes": ["The moments are spins alone, and a site's is that within a sphere whose radius is about 0.4 of its atom's shortest bond.", "A label such as Se1 counts that element's sites, in the structure's order.", "The values with spin–orbit coupling rest on a further run, with no atom moved and the spins started along c. All the others leave it out. A small change in an actinide's spin doesn't show that the coupling matters little.", "A partly filled 5f shell has several states in r²SCAN, and a calculation can end in one that is up to 0.1 eV per atom above the lowest, with another gap and another ranking of the magnetic orders.", "The moments on uranium are the spins alone, without the orbital moment, which opposes the spin and is usually as large or larger. The real moments on uranium, and their order, may be quite different, or they may vanish.", "r²SCAN puts the filled 5f levels of uranium too high and the empty ones too low, so the real gap may be much wider than r²SCAN's.", "The ground state's two gaps alone don't show whether spin–orbit coupling has inverted the bands.", "With spin–orbit coupling a gap in r²SCAN+rVV10 is usually too narrow, unless the bands are inverted, so it needn't be nearer the real one than the gap without."], "caution": "Some of these results are doubtful; see the notes after them.", "values": {"magnetic_order": "ferromagnetic", "kind_of_order_is_decided_in_this_method": false, "net_moment_μB_per_formula_unit": 2.0, "magnetisation_T": 0.15, "site_moments_μB": {"Au": -0.03, "U": 2.03, "Se1": -0.06, "Se2": -0.05}, "with_spin_orbit": {"sizes_of_spin_moments_μB": {"U": 1.88}, "net_spin_moment_μB_per_formula_unit": 1.91}, "without_it_on_the_same_k_points": {"sizes_of_spin_moments_μB": {"U": 2.03}, "net_spin_moment_μB_per_formula_unit": 2.0}, "list_of_orders": [{"order": "parallel spins", "energy_meV_per_magnetic_atom": 0}, {"order": "spins opposed in all of the U–U pairs at 4.10 Å, none at 5.35 Å and half at 7.50 Å", "energy_meV_per_magnetic_atom": 0.2}, {"order": "spins opposed in none of the U–U pairs at 4.10 Å, none at 5.35 Å and all at 7.50 Å", "energy_meV_per_magnetic_atom": 0.4}, {"order": "spins opposed in none of the U–U pairs at 4.10 Å, half at 5.35 Å and none at 7.50 Å", "energy_meV_per_magnetic_atom": 3.6}]}, "structure": {"cell": {"a": 4.13, "b": 14.342, "c": 10.721}, "sites": [["Tl", "4c", 0, 0.2466, 0.25], ["Au", "4c", 0, 0.5498, 0.25], ["U", "4a", 0, 0, 0], ["Se", "4c", 0, 0.9301, 0.25], ["Se", "8f", 0, 0.3636, 0.5418]], "relaxed_in": "r²SCAN+rVV10", "starting_structure": "a calculated one from the Open Quantum Materials Database"}, "ground_state": {"method": "r²SCAN+rVV10", "program": "dft", "energy_above_hull_meV_per_atom": 0}, "notes_on_the_results": {"notes": ["By their coarse meshes of k-points, the list's energies can be several meV off.", "The magnetic order is undecided, since the lowest states are too close to rank with confidence. One of them has opposed spins and no net moment, and the values are for another.", "No state is clearly lower than this one, of those found from ten collinear starts. The list's distances and energies, per U, are from rougher runs with fewer k-points, on the structure relaxed from parallel spins. With the two compared states relaxed and with the full k-points, the best other state lies 0.2 meV per U lower. That is so slight that parallel spins are shown by convention. The gap depends on the order: in r²SCAN+rVV10 and on the same k-points, another state, with opposed spins and no net moment, has a gap that is 0.26 eV wider. In the rougher runs, an opposed order at +3.8 meV per U has a gap in r²SCAN+rVV10 that is 0.38 eV wider than parallel spins'. The list leaves out further states, from +3.8 up."]}}